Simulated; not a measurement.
{"material": "amorphous B₆₉Mg₂₁Si₁₀ oxide", "nominal_atomic_percent": {"B": 28.22, "Mg": 8.59, "O": 59.1, "Si": 4.09}, "how_its_cells_were_made": "The learned potential PET-MAD-S 1.6 cooled 6 melts of about 99 atoms (starting temperature 2800 to 3400 K) at 77 to 94 K/ps, with its pressure corrected to DFT's, to 45% of their starting temperature, and then to 300 K in a few ps. VASP, in r²SCAN+rVV10 without spin, then relaxed each glass's atoms and volume at 0 K. Springs kept the hot anions from pairing. So fast a quench leaves more disorder than a real glass has, and the composition may really crystallise or unmix.", "caution": "Some of these results are doubtful; see the notes after them.", "cells": 6, "density": {"method": "The volume that VASP's r²SCAN+rVV10 gave after the learned potential's quench.", "known_error": "It was 4% from the measured density (root mean square) in 45 oxide glasses and dense films.", "g_per_cm3": 2.24}, "thermal_conductivity": {"method": "Calculated by the harmonic theory of Allen and Feldman, in r²SCAN+rVV10 without spin, by our plane-wave PAW DFT code. That relaxed each cell's atoms again at its volume, to 0.003 eV/Å, and found its force constants by perturbation theory, at 500 eV and Γ. They were interpolated to 4×4×4 wavevectors, with the long-ranged forces of the Born charges. A mode's diffusivity sums its couplings to the others by the heat flux, and we gave that sum's delta function a Gaussian's standard deviation of 1.8 to 1.9 meV, which is four spacings of the lower half of the modes. The modes have Bose–Einstein statistics, and the structure is frozen at every temperature. Anharmonicity, the long free paths of sound waves, any electrons' heat and a film's interfaces are left out.", "known_error": "It usually reads low, and it failed its check on films. For about 55 bulk oxide glasses at room temperature, it gave a median 0.8 of the measured value, and 0.65 to 1.1 for eight in ten. About a quarter of those were measured as diffusivities, which we multiplied by our own heat capacities. For 19 oxide and nitride films the median was 0.8 too, but that range was 0.5 to 1.6, and it predicted the changes between one laboratory's films no better than assuming none. In–Zn and In–Ga–Zn oxides read 0.45 to 0.75, and no oxide of Hf or Zr could be checked. Other temperatures are nearly unchecked, and the cold values can be much lower still, as Si₃N₄'s was at 100 K.", "numerical_tests": "In tests on three to fourteen oxide cells each, other k-points, a higher cutoff or HSE06 moved the value at 300 K by under 2%. Twice the atoms moved Al₂O₃'s by 2%, and SiO₂'s by −1 ± 8%. VASP's force constants, with our own sum, agreed within 3% in two cells.", "cautions": ["Some of these results are doubtful; see the notes after them."], "at_300_k_w_per_m_k": 0.75, "its_standard_error_over_the_cells": 0.02, "by_cell_at_300_k_w_per_m_k": {"1": 0.77, "2": 0.804, "3": 0.797, "4": 0.699, "5": 0.696, "6": 0.735}, "thermal_diffusivity_at_300_k_mm2_per_s": 0.385, "by_temperature_w_per_m_k": {"100 K": 0.368, "150 K": 0.506, "200 K": 0.608, "250 K": 0.687, "300 K": 0.75, "400 K": 0.845, "500 K": 0.912, "600 K": 0.959}, "notes_on_the_results": {"cautions": ["In cell 2, some interpolated modes away from Γ are imaginary, and are left out."]}}, "minimum_thermal_conductivity": {"method": "Cahill and Pohl's formula, for comparison, with the speeds of sound from Voigt's averages of VASP's r²SCAN+rVV10 elastic constants. For those a learned potential proposed how the ions follow a strain.", "known_error": "For about 75 oxides and nitrides, the value at 300 K was a median 1.0 times the measured one, and 0.7 to 1.6 for eight in ten. Such cells' Young's moduli average about a fifth under the measured ones, so the speeds are probably a tenth low.", "longitudinal_and_transverse_speeds_km_per_s": [5.41, 2.94], "at_300_k_w_per_m_k": 1.1, "at_high_temperature_w_per_m_k": 1.2}, "thermodynamics": {"method": "Our harmonic sums over the same r²SCAN+rVV10 modes of our DFT code, at constant volume.", "known_error": "They weren't checked against measurements. They leave out anharmonicity, expansion, the glass transition and the configurational entropy.", "heat_capacity_j_per_g_k": {"100 K": 0.316, "150 K": 0.484, "200 K": 0.632, "250 K": 0.76, "300 K": 0.87, "400 K": 1.05, "500 K": 1.17, "600 K": 1.26}, "vibrational_entropy_at_300_k_j_per_k_and_mole_of_atoms": 13.2, "zero_point_energy_mev_per_atom": 118.0}, "vibrations": {"method": "Our sums over the same harmonic r²SCAN+rVV10 modes and Allen–Feldman diffusivities of our DFT code, with the cells pooled. A participation ratio is 1 where all atoms share a mode's energy equally.", "known_error": "They weren't checked against measurements. In four cells of various glasses, VASP's wavenumbers agreed within about 5 cm⁻¹ (root mean square). So small a cell describes the lowest band poorly, and overstates a localised mode's participation ratio.", "columns": ["per cent of the modes", "their mean diffusivity in mm²/s", "per cent of the conductivity at 300 K", "their mean participation ratio at Γ", "per cent of the infrared intensity at Γ, by the Born charges of every cell"], "by_wavenumber_per_cm": {"0 to 100": [6.0, 0.702, 19.7, 0.38, 0.1], "100 to 200": [11.8, 0.488, 26.1, 0.39, 0.6], "200 to 300": [10.3, 0.413, 17.9, 0.33, 1.8], "300 to 400": [9.1, 0.383, 13.1, 0.35, 2.4], "400 to 500": [8.2, 0.304, 8.2, 0.37, 2.9], "500 to 600": [8.0, 0.224, 4.9, 0.35, 3.6], "600 to 700": [9.5, 0.179, 3.8, 0.27, 4.9], "700 to 800": [6.7, 0.192, 2.3, 0.27, 4.3], "800 to 900": [3.8, 0.22, 1.2, 0.27, 3.9], "900 to 1000": [4.2, 0.215, 1.0, 0.21, 7.0], "1000 to 1100": [4.2, 0.174, 0.6, 0.18, 8.6], "1100 to 1200": [3.1, 0.153, 0.3, 0.13, 11.9], "1200 to 1300": [3.6, 0.234, 0.4, 0.15, 14.0], "1300 to 1400": [4.5, 0.243, 0.3, 0.14, 14.5], "1400 to 1500": [4.4, 0.287, 0.3, 0.15, 12.5], "1500 to 1600": [2.4, 0.254, 0.1, 0.1, 6.0], "1600 to 1700": [0.2, 0.068, 0.0, 0.03, 0.4], "2000 to 2100": [0.1, 0.023, 0.0, 0.02, 0.5]}}, "dielectric_response": {"method": "Perturbation theory in r²SCAN+rVV10 by our DFT code, on a shifted 2×2×2 mesh, with the ions' part from the harmonic modes at Γ. One soft mode can dominate that part in a cell, so these are medians over every cell.", "known_error": "These weren't themselves checked against measurements. In 356 oxide cells both constants were a median 2% above those of a method in VASP, whose static constant erred by about 25% against measured oxides. That one was 1.6 to 1.8 times too high for five of nine films with much La or Zr, and only 0.4 to 0.6 of the four highest measured constants, those of Nb₂O₅, SrTa₂O₆, LaLuO₃ and a bismuth borate.", "electronic_dielectric_constant": 2.32, "static_dielectric_constant": 5.01, "mean_born_charges_e": {"B": 2.2, "Mg": 2.04, "O": -1.57, "Si": 3.21}}, "notes_on_the_results": {"caution": ["In these cells, as last relaxed in r²SCAN+rVV10 by our DFT code, boron has only two neighbours within 2 Å at 2 of 168 sites. The learned potential's fast quench often leaves such atoms, which a real glass needn't have. In r²SCAN+rVV10, cells with them typically have a harmonic mode at 1,800 to 2,100 cm⁻¹, which cells without them lack."]}, "run_times": ["r²SCAN+rVV10 relaxation, perturbation theory with a field and Allen–Feldman sums in our DFT code, 6 runs (98 to 100 atoms): 298 to 362 s each on 16 vCPUs (AMD EPYC)."]}